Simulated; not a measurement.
{"formula": "Mg2PdPt", "space_group": "I4/mmm", "property": "plasma frequency and Fermi velocity", "method": {"name": "r²SCAN", "program": "The DFT code and BoltzTraP2 26.3.1", "known_error": "In our tests on 28 metals, its plasma frequencies missed the measured ones by 13% in the median and were mostly too high, most of all in the magnets Fe and FeSn, at 1.7 and 2.6 times the measured."}, "notes": ["BoltzTraP2 interpolated the bands from 288 irreducible k-points. The sums over the Fermi surface are at 300 K, without spin–orbit coupling. The plasma frequency is Drude's, unscreened. All electrons are taken to have one mean free path λ, which isn't calculated. Correlations that make electrons heavier are left out."], "structure": {"cell": {"a": 4.274, "c": 6.806}, "sites": [["Mg", "4d", 0, 0.5, 0.25], ["Pd", "2a", 0, 0, 0], ["Pt", "2b", 0, 0, 0.5]], "relaxed_in": "r²SCAN", "starting_structure": "a calculated one from the Open Quantum Materials Database"}, "values": {"plasma_frequency_eV": 6.9, "rms_fermi_velocity_1e5_m_per_s": 11.2, "resistivity_times_mean_free_path_1e-16_ohm_m2": 12.2, "lowest_plasma_frequency_eV": 6.33, "highest_plasma_frequency_eV": 7.91, "resistivity_times_mean_free_path_along_best_axis_1e-16_ohm_m2": 9.22, "resistivity_times_mean_free_path_along_worst_axis_1e-16_ohm_m2": 14.5}, "ground_state": {"method": "r²SCAN", "program": "dft", "energy_above_hull_meV_per_atom": 0, "magnetic_order": "none"}, "notes_on_the_results": {"notes": ["The plasma frequency is 6.33 eV in the ab plane and 7.91 along c, with a root mean square of 6.90. On their own k-mesh, these sums have 0.22 states per eV and atom at the Fermi level.", "The resistivity times λ is 14.5 × 10⁻¹⁶ Ω m² in the ab plane and 9.22 along c, with a harmonic mean of 12.2."]}, "run_times": {"this_property": ["r²SCAN single point with band energies, 3 runs (4 atoms, 9×9×9 k-mesh): from 7 s (bands at 114 k-points) to 10 s (bands at 320 k-points) on 4 vCPUs (AMD EPYC), summing to 26 s.", "BoltzTraP2, band interpolation and Boltzmann transport, 2 runs (4 atoms, 3 bands): 8 s (114 irreducible k-points) and 8 s (288 irreducible k-points) on 4 vCPUs (AMD EPYC).", "Together these used 2.8 vCPU-minutes."]}}